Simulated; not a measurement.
{"formula": "PbPaUS6", "space_group": "P-31c", "property": "orbital make-up of the electronic states", "method": {"name": "r²SCAN+rVV10, with Löwdin's projections of the states", "program": "our DFT code", "known_error": "In our tests on 61 crystals, our DFT code and VASP agreed within 0.05 eV on a centre and 1 point on a share nine times in ten, but another choice of orbitals often changes a share by 10 to 60% of itself, and typically moves a centre by 0.1 eV, or by 0.3 for an early metal's d and 0.7 for a metal's p."}, "notes": ["Our DFT code projects the states on free atoms' orbitals, made orthogonal by Löwdin's method, and our own script averages over energy, so counts and shares are approximate.", "A shell's centre is the mean energy of the middle 80% of its filled states, over all its element's atoms, and its marks are the means around their 10% and 90% points. Its count includes its share of the bonds, so a formally empty shell has one too.", "Energies are from the valence-band top, and states are counted down to −12 eV, or −17 for Pb 6s, Pb 6p, Pa 6d, U 6d and S 3p. A shell may have gaps between its marks, so its centre is a mean and needn't be a level. Weight in a distant band can pull a mark far out, and the centre too.", "In reality the 5f states of Pa and U are much changed by spin–orbit coupling and by correlation, which are left out, so their figures are only a rough guide.", "The shares of the highest filled and the lowest empty state are means over any states that are degenerate with them. Those within 0.3 eV can differ, since a flatter band nearby can outweigh that state.", "The rest of the states lies in shells that aren't named, such as most elements' outer s, or in no orbital, as between the atoms. Most metals' empty p shells aren't projected on, so their neighbours' counts and shares take in part of that weight.", "The d shells of Pa and U are wide enough to take in part of the neighbours' states, so their weight in the filled states can be too high.", "These states are calculated without spin–orbit coupling, which would split Pb 6p.", "The remaining notes are on the crystal's structure and ground state.", "Few compounds of Pa have been made, so a missing competing phase is likelier than usual.", "A partly filled 5f shell has several states in r²SCAN, and a calculation can end in one that is up to 0.1 eV per atom above the lowest, with another gap and another ranking of the magnetic orders.", "The ground state's moments on uranium are the spins alone, without the orbital moments that spin–orbit coupling brings. The real moments on uranium, and their order, may be quite different, or they may vanish.", "r²SCAN puts the filled 5f levels of uranium too high and the empty ones too low, so the real gap may be much wider than r²SCAN's.", "With spin–orbit coupling a gap in r²SCAN+rVV10 is usually too narrow, so it needn't be nearer the real one than the gap without.", "r²SCAN+rVV10 can choose the wrong magnetic order, or give one to a crystal that really has none."], "caution": "The crystal's structure or ground state is in some doubt; see the notes after the results.", "structure": {"cell": {"a": 6.911, "c": 11.924}, "sites": [["Pb", "2b", 0, 0, 0], ["Pa", "2c", "1/3", "2/3", 0.25], ["U", "2d", "2/3", "1/3", 0.25], ["S", "12i", 0.0028, 0.3648, 0.6306]], "relaxed_in": "r²SCAN+rVV10", "starting_structure": "a calculated one from the Alexandria database"}, "values": {"filled_shells": {"Pb 6s": {"electrons_per_atom": 1.9, "centre_eV": -7.22, "lower_mark_eV": -9.6, "upper_mark_eV": -1.7}, "Pb 6p": {"electrons_per_atom": 1.4, "centre_eV": null, "lower_mark_eV": null, "upper_mark_eV": -1.9}, "Pa 6d": {"electrons_per_atom": 2.7, "centre_eV": null, "lower_mark_eV": null, "upper_mark_eV": -1.9}, "Pa 5f": {"electrons_per_atom": 1.6, "centre_eV": -1.81, "lower_mark_eV": -3.7, "upper_mark_eV": -1.1}, "U 6d": {"electrons_per_atom": 2.6, "centre_eV": null, "lower_mark_eV": null, "upper_mark_eV": -1.9}, "U 5f": {"electrons_per_atom": 2.8, "centre_eV": -1.28, "lower_mark_eV": -2.6, "upper_mark_eV": -0.4}, "S 3p": {"electrons_per_atom": 4.4, "centre_eV": -2.4, "lower_mark_eV": -3.8, "upper_mark_eV": -1.2}}, "shares_within_0.3_eV_of_the_valence_band_top_percent": {"S 3p": 56, "U 5f": 25, "Pb 6s": 10, "Pa 5f": 5, "Pb 6p": 1, "the rest": 2}, "shares_within_0.3_eV_of_the_conduction_band_bottom_percent": {"U 5f": 58, "Pa 5f": 22, "S 3p": 9, "Pa 6d": 4, "Pb 6p": 2, "U 6d": 1, "the rest": 3}, "shares_of_the_highest_filled_state_percent": {"S 3p": 67, "U 5f": 12, "Pb 6s": 12, "Pa 5f": 6, "the rest": 3}, "shares_of_the_lowest_empty_state_percent": {"U 5f": 58, "Pa 5f": 26, "S 3p": 6, "Pa 6d": 3, "U 6d": 1, "Pb 6p": 1, "the rest": 3}}, "ground_state": {"method": "r²SCAN+rVV10", "program": "our DFT code", "energy_above_hull_meV_per_atom": 63, "magnetic_order": "antiferromagnetic", "kind_of_order_is_decided_in_this_method": false}, "notes_on_the_results": {"notes": ["Part of Pb 6p lies far down, among the s bands, which pull its lower mark down to −11.9 eV, and can pull its centre too, which comes out at −4.36 eV, so neither is given as a value.", "Part of Pa 6d lies far down, among the s bands, which pull its lower mark down to −12.4 eV, and can pull its centre too, which comes out at −4.62 eV, so neither is given as a value.", "Part of U 6d lies far down, among the s bands, which pull its lower mark down to −12.4 eV, and can pull its centre too, which comes out at −4.65 eV, so neither is given as a value.", "The remaining notes are on the crystal's structure and ground state.", "The magnetic order is undecided, since the lowest states are too close to rank with confidence.", "The gap depends on the order: in r²SCAN+rVV10 and on the same k-points, another state, with a net moment of 1.0 μB per formula unit, has a gap that is 0.05 eV narrower."]}, "run_times": {"this_property": ["Our DFT code, r²SCAN+rVV10 single point with density of states (18 atoms, 75 k-points, 500-point k-mesh for the density of states, spin-polarised): 2.0 min on 16 vCPUs (Intel Xeon)."]}}